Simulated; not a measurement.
{"material": "amorphous SiO₂/largely crystalline HfO₂ with an oxide layer of 50% Al and 50% Sn", "family": "dipole layers between amorphous silica and largely crystalline hafnia", "design": {"dopant": "Al", "codopant": "Sn", "share": 50}, "added_cations_1e14_per_cm2": {"Al": 3.63, "Sn": 3.63}, "method": "Learned potentials made this structure. NEP89 quenched the two films, and PET-MAD relaxed them, and then, with every mass set to 25 u, melted the middle of the stack at 5000 K, held it at 3200 K for 4.5 ps, cooled it to 1400 K in 9 ps and then to 100 K, and relaxed it. r²SCAN at 500 eV (PAW, Γ point, dipole correction) then relaxed it for up to 12 steps, towards 0.12 eV/Å. Atoms tagged 0 stayed where the potentials put them, and those tagged 2 moved as one body. The undoped stacks' and crystalline oxides' values were calculated beforehand in the DFT code, with the same PAW files. A threshold shift is the vacuum step of a blank, which is the same stack with a layer of HfO₂, less this stack's.", "check_against_measurements": "This method missed its check: for six elements, differences between mean shifts were 0.32 V off, where 0.25 was allowed and predicting no change gives 0.44. That supports a large change's direction, and not its size. The other quantities are unchecked. Measured with Al alone, in other stacks: +40 mV for each 10¹⁴/cm² (Suarez-Segovia et al., IEEE Electron Device Letters), and +0.12 V for 0.56 nm of its oxide (Zheng et al., IEEE Transactions on Electron Devices, 2022). No measured shift was compared for Sn.", "limits": "There is no silicon channel, gate metal or fixed charge, and the layer was put at the interface by hand. The potentials have no explicit long-range electrostatics. PET-MAD's energies favour large dipoles more than r²SCAN's do, so it probably exaggerates differences between layers. The slab's free faces can set its gap. The melt's height is fixed by an assumed volume for each oxide, which the added thickness mostly repeats.", "note": "This is one small glass. Its step scatters from glass to glass by 0.6 to 1.2 V, depending on the layer, so only the mean of many is a prediction. A state's shares are as the DFT code divides it among the atoms, and another division would give other shares.", "zero_of_the_shifts": "The blank only adds HfO₂ to HfO₂, which should shift nothing, yet its vacuum step lies 0.26 ± 0.05 V from that of the stack with no layer, for an unknown cause. So the zero of these shifts is unsure by about that much, and those from the blank were mostly more negative than the measured ones.", "threshold_shift_of_all_cells_V": {"mean": 0.034, "standard_error": 0.079, "cells": 118, "mean_from_the_stack_with_no_layer": 0.298}, "left_out_of_the_mean_because": "the gap was under 0.2 eV", "r2SCAN": {"vacuum_step_hafnia_less_silica_eV": 1.093, "slab_gap_eV": 0.1, "highest_filled_state_shares": {"O": 0.95, "Si": 0.0, "Hf": 0.05, "Al": 0.0, "Sn": 0.0}, "lowest_empty_state_shares": {"O": 0.58, "Si": 0.04, "Hf": 0.01, "Al": 0.01, "Sn": 0.36}, "threshold_shift_V": -2.458, "largest_force_left_eV_per_angstrom": 1.407, "dopants": {"Al": {"effective_coordination_number": 4.16, "oxygen_bond_angstrom": 1.789, "share_of_its_oxygens_on_Si": 0.12, "share_of_its_oxygens_on_Hf": 0.82}, "Sn": {"effective_coordination_number": 4.93, "oxygen_bond_angstrom": 2.048, "share_of_its_oxygens_on_Si": 0.37, "share_of_its_oxygens_on_Hf": 0.63}}, "Si_O_Si_bridges": 43, "oxygens_on_one_Si": 10, "O_O_bonds": 0}, "structure_from_the_learned_potentials": {"cell_angstrom": [10.5, 10.5, 29.0], "elements": "O O O O O Si Si O Si Si Si Si O O O O O O Si O O O Si O Si Si O Si Si O O O O O O Si O O O O Si O O O O Si Si Si O O O Si Si Si O O O O O O O Si O O O Si O O Si Si O O Hf O O O Hf Hf O O O O Hf O O Hf O O Hf O Hf O O O Hf O O O O O Hf Hf O O O O O O O Hf O O O O O O O Hf Hf Hf Hf O O O O O Hf O O Hf Hf O O Hf Hf O O Hf Hf O Hf Hf O O Al O O Sn O Al O O O O Al Sn O O Al Sn O O O O O Sn", "tags": "0001110111010010110000111011001110100011000101001010110000100111100011111221121121211121112222111222211222222112111211222111222222121121121112211111111111111111111111", "positions_angstrom": [[0.65, 7.372, 8.662], [7.923, 1.244, 8.891], [8.606, 9.774, 5.878], [2.055, 4.151, 10.651], [4.826, 8.515, 10.982], [7.963, 6.698, 10.005], [7.054, 9.508, 6.321], [6.707, 6.736, 10.981], [8.103, 2.812, 9.243], [5.238, 7.018, 11.546], [3.577, 5.791, 7.253], [7.942, 4.382, 14.321], [9.646, 9.429, 8.186], [1.666, 3.479, 5.326], [8.936, 7.958, 10.151], [0.365, 2.667, 7.424], [7.441, 2.897, 14.784], [1.784, 6.725, 11.041], [6.63, 6.561, 7.056], [2.725, 1.775, 6.948], [2.504, 6.864, 6.654], [7.392, 6.573, 8.501], [1.7, 3.037, 11.759], [0.6, 10.237, 15.834], [6.607, 2.075, 15.885], [6.426, 0.661, 8.628], [5.674, 0.362, 10.015], [8.22, 4.114, 11.152], [10.016, 9.482, 6.618], [9.395, 3.806, 5.554], [9.228, 3.0, 10.419], [8.841, 5.458, 10.5], [2.647, 10.435, 11.289], [0.58, 0.2, 6.435], [5.167, 1.458, 15.347], [1.262, 1.297, 7.437], [8.175, 3.65, 7.866], [7.003, 2.709, 5.627], [6.959, 3.571, 10.182], [4.207, 5.888, 11.005], [0.353, 3.848, 6.278], [1.536, 0.612, 8.866], [5.041, 6.431, 7.345], [0.887, 3.686, 12.982], [3.737, 4.37, 6.507], [3.317, 0.852, 12.506], [5.783, 1.675, 5.936], [3.136, 2.977, 5.942], [7.012, 9.55, 12.016], [4.432, 2.27, 5.209], [6.07, 8.563, 15.297], [7.929, 3.869, 6.28], [2.709, 5.6, 10.332], [1.324, 0.361, 10.45], [6.676, 9.743, 7.894], [6.801, 7.912, 6.151], [5.627, 1.62, 7.571], [6.175, 0.134, 5.495], [7.872, 4.225, 12.68], [0.434, 5.36, 6.894], [0.163, 8.031, 6.201], [10.225, 8.527, 9.402], [0.423, 9.505, 10.499], [6.584, 2.917, 17.239], [5.467, 7.136, 13.166], [0.928, 6.899, 7.107], [2.892, 5.455, 8.685], [7.207, 5.324, 6.169], [5.594, 9.926, 11.35], [0.479, 3.865, 14.583], [0.873, 1.745, 11.148], [1.538, 4.818, 15.315], [1.834, 8.314, 16.218], [1.533, 0.12, 21.778], [10.278, 8.225, 23.788], [4.597, 3.4, 19.376], [6.862, 7.862, 18.522], [3.281, 1.536, 22.261], [5.66, 6.397, 17.632], [10.3, 1.316, 20.211], [6.782, 0.166, 23.733], [0.458, 2.385, 15.236], [10.279, 6.785, 22.264], [6.783, 4.195, 19.558], [4.819, 0.272, 12.5], [8.508, 5.124, 19.63], [5.029, 7.899, 21.974], [3.281, 5.043, 17.96], [1.576, 10.208, 19.664], [6.839, 9.323, 19.972], [5.03, 9.372, 23.363], [8.541, 5.371, 21.779], [3.28, 0.167, 23.734], [8.527, 7.897, 21.977], [1.968, 1.14, 15.693], [3.189, 1.206, 20.19], [10.01, 8.041, 16.298], [6.776, 8.225, 23.791], [5.03, 2.651, 21.971], [6.781, 5.416, 23.733], [5.03, 4.122, 23.362], [1.72, 5.474, 19.322], [1.147, 6.545, 17.745], [10.283, 5.416, 23.738], [3.28, 5.417, 23.736], [3.281, 8.227, 23.789], [8.541, 0.119, 21.779], [1.532, 5.369, 21.779], [10.282, 0.165, 23.736], [10.165, 7.754, 18.411], [9.522, 3.738, 18.843], [8.53, 2.648, 21.976], [3.346, 6.337, 20.155], [1.497, 1.169, 18.115], [1.312, 8.984, 18.076], [1.529, 7.898, 21.978], [8.444, 9.16, 17.982], [5.289, 6.419, 15.551], [3.278, 6.787, 22.263], [6.778, 6.786, 22.264], [1.53, 9.372, 23.364], [4.824, 1.124, 18.182], [10.161, 9.225, 19.927], [2.921, 2.76, 16.579], [5.035, 0.124, 21.778], [10.282, 2.975, 23.785], [8.53, 9.371, 23.363], [6.778, 2.976, 23.787], [1.533, 2.648, 21.974], [1.532, 4.121, 23.363], [8.586, 0.062, 19.629], [3.282, 2.976, 23.788], [3.428, 7.281, 15.768], [4.974, 5.387, 19.329], [6.779, 1.538, 22.263], [10.367, 6.402, 20.056], [2.536, 0.638, 13.868], [8.533, 4.121, 23.363], [4.941, 10.24, 19.678], [6.864, 1.404, 20.017], [9.171, 10.201, 16.356], [10.281, 1.535, 22.262], [5.031, 5.372, 21.777], [1.501, 3.474, 19.162], [2.98, 4.533, 16.248], [3.172, 2.418, 12.13], [4.403, 4.77, 15.316], [3.128, 2.397, 18.534], [9.515, 4.555, 14.672], [9.799, 7.942, 14.519], [6.6, 6.653, 20.12], [8.756, 9.455, 14.498], [1.024, 7.94, 14.201], [9.343, 1.079, 17.946], [6.169, 2.623, 18.89], [2.425, 7.831, 12.681], [5.39, 9.117, 17.908], [7.048, 5.55, 14.959], [0.046, 2.305, 18.729], [7.194, 8.388, 13.605], [8.462, 6.568, 18.227], [3.295, 9.214, 19.857], [3.173, 9.955, 16.227], [8.689, 7.132, 13.457], [7.282, 0.574, 16.196], [5.181, 10.177, 16.243]]}, "structure_after_r2SCAN": {"cell_angstrom": [10.5, 10.5, 29.0], "elements": "O O O O O Si Si O Si Si Si Si O O O O O O Si O O O Si O Si Si O Si Si O O O O O O Si O O O O Si O O O O Si Si Si O O O Si Si Si O O O O O O O Si O O O Si O O Si Si O O Hf O O O Hf Hf O O O O Hf O O Hf O O Hf O Hf O O O Hf O O O O O Hf Hf O O O O O O O Hf O O O O O O O Hf Hf Hf Hf O O O O O Hf O O Hf Hf O O Hf Hf O O Hf Hf O Hf Hf O O Al O O Sn O Al O O O O Al Sn O O Al Sn O O O O O Sn", "tags": "0001110111010010110000111011001110100011000101001010110000100111100011111221121121211121112222111222211222222112111211222111222222121121121112211111111111111111111111", "positions_angstrom": [[0.65, 7.372, 8.662], [7.923, 1.244, 8.891], [8.606, 9.774, 5.878], [2.036, 4.243, 10.753], [4.457, 8.511, 11.476], [7.888, 6.76, 10.014], [7.054, 9.508, 6.321], [6.52, 7.043, 10.783], [8.13, 2.813, 9.231], [5.176, 6.94, 11.66], [3.577, 5.791, 7.253], [8.039, 4.055, 14.342], [9.646, 9.429, 8.186], [1.666, 3.479, 5.326], [8.935, 7.978, 10.162], [0.365, 2.667, 7.424], [7.396, 2.589, 14.61], [1.969, 6.95, 10.892], [6.63, 6.561, 7.056], [2.725, 1.775, 6.948], [2.504, 6.864, 6.654], [7.392, 6.573, 8.501], [1.614, 3.088, 11.807], [0.664, 9.746, 15.688], [6.653, 1.654, 15.687], [6.426, 0.661, 8.628], [5.698, 0.157, 10.003], [8.277, 4.056, 11.164], [10.016, 9.482, 6.618], [9.395, 3.806, 5.554], [9.332, 3.084, 10.298], [8.669, 5.512, 10.598], [2.684, 10.444, 11.165], [0.58, 0.2, 6.435], [5.28, 0.943, 15.121], [1.262, 1.297, 7.437], [8.175, 3.65, 7.866], [7.003, 2.709, 5.627], [6.999, 3.471, 10.241], [4.223, 5.812, 11.014], [0.353, 3.848, 6.278], [1.536, 0.612, 8.866], [5.041, 6.431, 7.345], [0.705, 3.666, 12.955], [3.737, 4.37, 6.507], [3.329, 0.844, 12.525], [5.783, 1.675, 5.936], [3.136, 2.977, 5.942], [6.905, 9.343, 12.128], [4.432, 2.27, 5.209], [6.234, 8.167, 15.249], [7.929, 3.869, 6.28], [2.763, 5.623, 10.322], [1.296, 0.418, 10.411], [6.676, 9.743, 7.894], [6.801, 7.912, 6.151], [5.627, 1.62, 7.571], [6.175, 0.134, 5.495], [8.1, 4.008, 12.702], [0.434, 5.36, 6.894], [0.163, 8.031, 6.201], [10.205, 8.498, 9.377], [0.523, 9.434, 10.537], [6.615, 2.433, 17.074], [5.589, 6.772, 13.189], [0.928, 6.899, 7.107], [2.892, 5.455, 8.685], [7.207, 5.324, 6.169], [5.579, 9.885, 11.453], [0.534, 3.517, 14.614], [0.871, 1.767, 11.116], [1.672, 4.367, 15.327], [2.001, 7.833, 16.035], [1.782, -0.526, 21.601], [10.527, 7.58, 23.611], [4.863, 2.753, 19.258], [7.095, 7.26, 18.336], [3.53, 0.891, 22.084], [5.821, 5.833, 17.513], [10.572, 0.672, 20.018], [7.031, -0.479, 23.556], [0.656, 1.94, 14.964], [10.528, 6.14, 22.087], [7.054, 3.604, 19.414], [4.874, 0.501, 12.385], [8.759, 4.564, 19.477], [5.278, 7.254, 21.797], [3.522, 4.364, 17.858], [1.805, 9.623, 19.501], [7.107, 8.708, 19.763], [5.279, 8.727, 23.186], [8.79, 4.726, 21.601], [3.529, -0.478, 23.557], [8.776, 7.252, 21.799], [2.033, 0.629, 15.643], [3.421, 0.587, 19.963], [10.443, 7.298, 15.914], [7.025, 7.58, 23.614], [5.279, 2.005, 21.794], [7.03, 4.77, 23.556], [5.279, 3.477, 23.184], [1.94, 4.858, 19.249], [1.436, 5.948, 17.663], [10.532, 4.771, 23.561], [3.529, 4.772, 23.559], [3.53, 7.582, 23.612], [8.79, -0.526, 21.601], [1.781, 4.724, 21.602], [10.531, -0.48, 23.559], [10.423, 7.115, 18.198], [9.787, 3.204, 18.665], [8.78, 2.003, 21.799], [3.585, 5.727, 19.99], [1.697, 0.612, 17.866], [1.564, 8.421, 17.852], [1.778, 7.252, 21.8], [8.691, 8.568, 17.689], [5.392, 5.969, 15.505], [3.528, 6.142, 22.086], [7.027, 6.141, 22.087], [1.78, 8.727, 23.186], [4.946, 0.453, 17.921], [10.396, 8.597, 19.676], [3.103, 2.211, 16.384], [5.284, -0.522, 21.601], [10.531, 2.33, 23.608], [8.78, 8.726, 23.186], [7.028, 2.331, 23.61], [1.782, 2.003, 21.797], [1.782, 3.476, 23.186], [8.815, -0.578, 19.491], [3.532, 2.33, 23.61], [3.555, 6.785, 15.557], [5.224, 4.759, 19.244], [7.028, 0.893, 22.085], [10.588, 5.81, 19.877], [2.474, 0.008, 13.62], [8.783, 3.476, 23.186], [5.147, 9.626, 19.528], [7.077, 0.771, 19.796], [9.236, 9.83, 16.253], [10.531, 0.889, 22.084], [5.28, 4.727, 21.6], [1.732, 2.852, 19.042], [3.167, 3.991, 16.15], [3.012, 2.406, 12.345], [4.557, 4.302, 15.156], [3.363, 1.858, 18.36], [9.556, 4.096, 14.9], [10.015, 7.594, 14.234], [6.863, 6.044, 19.926], [8.925, 9.033, 14.364], [1.264, 7.816, 13.687], [9.501, 0.58, 17.821], [6.452, 2.073, 18.764], [2.163, 8.488, 12.121], [5.584, 8.52, 17.752], [7.221, 5.31, 14.888], [0.267, 1.748, 18.61], [7.336, 8.002, 13.593], [8.705, 5.994, 18.027], [3.509, 8.602, 19.696], [3.315, 9.473, 15.919], [8.87, 6.831, 13.147], [7.444, 0.216, 15.979], [5.296, 9.756, 16.216]]}, "run_times": ["melt and quench of 2 cells with the learned potential PET-MAD, 64 runs (166 atoms): 2,218 to 4,771 s each on 4 vCPUs (AMD EPYC, Intel Xeon).", "r²SCAN relaxation, 128 runs (166 atoms): 93 to 1,556 s each on 16 vCPUs (AMD EPYC, Intel Xeon).", "HSE06 single point, 4 runs (166 atoms): 420 to 564 s each on 16 vCPUs (AMD EPYC)."]}